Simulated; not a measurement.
{"formula": "Li2MnPtO6", "space_group": "C2", "property": "Bader charges", "method": {"name": "r²SCAN, with Bader's analysis of the density", "program": "our DFT code", "known_error": "In our tests on over 100 crystals, our DFT code's and VASP's mean charges of an element differed by 0.01 e in the median, and by about 0.3 e at most, in perchlorates, where our DFT code's match a calculation with all the electrons."}, "notes": ["A Bader charge is not an oxidation state: in a salt it's usually smaller, and in an alloy it also counts how the atoms share the space.", "Our own script averages the atoms' charges, and gives any maximum of the density on a bond between two like atoms of a non-metal or metalloid to those atoms.", "Electrons between the atoms, as in an electride, count as an atom's unless the density has a maximum there.", "The values leave out spin–orbit coupling.", "The remaining notes are on the crystal's structure and ground state.", "Without a U, r²SCAN can turn an insulating oxide or halide with moments into a metal.", "The magnetic orders were compared without spin–orbit coupling, which is strong on Pt, and can change which is lowest.", "r²SCAN can give a metal moments that are too large, or that the real one lacks, and can choose the wrong order."], "structure": {"cell": {"a": 4.911, "b": 8.944, "c": 4.934, "beta": 105.91}, "sites": [["Li", "2a", 0, 0, 0], ["Li", "2a", 0, 0.3009, 0], ["Mn", "2b", 0, 0.4861, 0.5], ["Pt", "2b", 0, 0.8096, 0.5], ["O", "4c", 0.2021, 0.643, 0.7221], ["O", "4c", 0.2399, 0.345, 0.729], ["O", "4c", 0.2443, 0.4577, 0.273]], "relaxed_in": "r²SCAN", "starting_structure": "a calculated one from the Open Quantum Materials Database"}, "values": {"mean_charges_e": {"Li": 0.91, "Mn": 2.0, "Pt": 1.91, "O": -0.96}, "mean_basin_volumes_Å3": {"Li": 3.1, "Mn": 6.5, "Pt": 11.4, "O": 13.4}}, "ground_state": {"method": "r²SCAN", "program": "our DFT code", "energy_above_hull_meV_per_atom": 160, "magnetic_order": "ferrimagnetic"}, "notes_on_the_results": {"notes": ["The remaining notes are on the crystal's structure and ground state.", "Spin–orbit coupling takes the ground state's density of states at the Fermi level from 0.22 to 0.38 per eV per atom."]}, "run_times": {"this_property": ["Our DFT code, r²SCAN single point with Bader charges (10 atoms, 10×10×10 k-mesh, spin-polarised): 2.3 min on 16 vCPUs (Intel Xeon)."]}}